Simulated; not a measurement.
{"formula": "Li2EuGeS4", "space_group": "I-42m", "property": "relaxed structure and ground state", "method": {"name": "PBE0", "program": "our DFT code", "in_general": "The crystal is relaxed with density functional theory in our DFT code, a plane-wave PAW code, using PBE0, a hybrid functional with a quarter of exact exchange, with spin. DFT starts from a learned potential's guess (PET-MAD or PET-OMat) where that lies near the starting structure, and from the starting structure too where the guess goes far. A few collinear magnetic orders are tried wherever a moment survives, and the relaxation keeps the starting symmetry unless such an order lowers it. All this is at 0 K, for perfectly ordered crystals, without zero-point energy, spin–orbit coupling, a Hubbard U or long-range dispersion forces. Here r²SCAN relaxes each crystal first and searches its magnetic orders. PBE0 then relaxes it again on a coarser k-mesh, and its energy is corrected to the usual mesh by the change that r²SCAN shows between the two. In HSE06, where we tested it, that leaves an error of about 2 meV per atom in an insulator, and up to 20 in a metal. Where both functionals give a crystal no moments and a gap of over 0.15 eV, and r²SCAN shows that the coarser mesh displaces its structure, that is corrected in the same way.", "caveats": ["With divalent europium a hybrid's gap can depend on the code. In HSE06, on the same structures of 18 such crystals, VASP's gap was 6 to about 75% narrower than that of our DFT code, with a median of 13%. The difference was mostly about 0.2 eV, so it matters most in narrow gaps. Our DFT code is probably nearer to HSE06's own result, since its all-electron and PAW gaps agreed within 3% in three such crystals, though no independent code has confirmed that."]}, "notes": ["Eu's 4f electrons are in the valence. Functionals often place such levels poorly, and we haven't tested PBE0 on them."], "values": {"volume_Å3_per_atom": 20.75, "density_g_per_cm3": 3.67, "formation_energy_eV_per_atom": -1.377, "band_gap_eV": 2.93, "least_direct_gap_eV": 2.99, "magnetic_order": "antiferromagnetic", "net_spin_moment_μB_per_formula_unit": 0.0, "largest_atomic_spin_moment_μB": 6.92}, "structure": {"cell": {"a": 6.535, "c": 7.774}, "sites": [["Li", "4d", 0, 0.5, 0.25], ["Eu", "2a", 0, 0, 0], ["Ge", "2b", 0, 0, 0.5], ["S", "8i", 0.1961, 0.1961, 0.3369]], "relaxed_in": "PBE0", "starting_structure": "a measured one from the Crystallography Open Database", "before_relaxation": {"space_group": "I-42m", "cell": {"a": 6.545, "c": 7.696}, "sites": [["Li", "4d", 0, 0.5, 0.25], ["Eu", "2a", 0, 0, 0], ["Ge", "2b", 0, 0, 0.5], ["S", "8i", 0.1964, 0.1964, 0.3364]]}}, "measured": ["Measured at an unlisted temperature: a = 6.545 Å and c = 7.696 Å (Aitken et al., Chemistry of Materials, 2001; COD 4000111). The relaxed volume is 0.7% larger. In the measured cell, the relaxed fractional coordinates put every atom within 0.01 Å of its measured place."], "notes_on_the_results": {"notes": ["Relaxed Li₂EuGeS₄: space group I-42m, 8 atoms in the primitive cell, 20.75 Å³ per atom, 3.67 g/cm³", "Neighbours: Li has 4 S at 2.46 Å [LiS₄, with angles of 94 and 148°]. Eu has 8 S (4 at 3.08 and 4 at 3.18 Å) [EuS₈ triangular dodecahedron]. Ge has 4 S at 2.21 Å [GeS₄ tetrahedron]. S has 1 Ge at 2.21 Å, 2 Li at 2.46 Å and 2 Eu at 3.08 and 3.18 Å. The shortest Li–Eu distance is 3.80 Å, Li–Ge 3.80 Å, Li–Li 3.89 Å and Eu–Ge 3.89 Å.", "Formation energy: −1.377 eV per atom, from bcc Li (space group Im-3m), distorted bcc Eu (space group Cmme, antiferromagnetic in the lowest state that our search found in PBE0), Ge (space group Fd-3m) and orthorhombic S₈ (space group Fddd).", "Magnetism: antiferromagnetic, with no net moment. Spins are opposed in all of the Eu–Eu pairs at 6.04 Å and in none at 6.54 Å. The spins form alternating (001) layers, 3.9 Å apart. The pairs that S bridges at over 140° are Eu–S–Eu at 6.04 Å (149°), all opposed. The moments within atomic spheres, whose radii are about 0.4 of each atom's shortest bond and so grow with it, are Eu ±6.92 μB. r²SCAN searched the magnetic orders from four collinear starts, and its best with opposed spins was then relaxed in PBE0, as were parallel spins. In PBE0 it lies 0.6 meV per Eu below them, which is too little to rank them. In r²SCAN itself, the best order with opposed spins lies 0.5 meV per Eu below parallel spins.", "r²SCAN had relaxed the crystal to 20.55 Å³ per atom.", "Band gap (PBE0): 2.93 eV, indirect. The least direct gap is 2.99 eV. That is in the zone of the magnetic cell, which is twice as large as the crystal's primitive cell and folds its bands. On this structure r²SCAN's gap is 0.39 eV, and its least direct gap is 0.42 eV."]}, "run_times": {"this_calculation": ["The learned potential PET-OMat, first guess at the structure, which DFT may not use (8 atoms): 9 s on 4 vCPUs (Intel Xeon).", "Our DFT code, r²SCAN single point, 11 runs (spin-polarised): from 8 s (8 atoms, 4×4×4 k-mesh) to 52 s (16 atoms, 108 k-points) on 4 vCPUs (AMD EPYC), summing to 4.1 min.", "Our DFT code, r²SCAN relaxation (8 atoms, 5×5×5 k-mesh, spin-polarised, 6 steps): 22 s on 4 vCPUs (AMD EPYC).", "Our DFT code, PBE0 single point, 3 runs (spin-polarised): from 22 s (8 atoms, 4×4×4 k-mesh) to 41 s (16 atoms, 32 k-points) on 16 vCPUs, summing to 96 s.", "Our DFT code, PBEsol+U single point, 2 runs (spin-polarised): 4 s (8 atoms, 16 k-points) and 6 s (16 atoms, 8 k-points) on 4 vCPUs (AMD EPYC).", "Our DFT code, PBE0 single point, 2 runs (spin-polarised): 47 s (8 atoms, 4×4×4 k-mesh) and 4.3 min (16 atoms, 32 k-points) on 16 vCPUs (Intel Xeon).", "Our DFT code, PBE0 relaxation, 2 runs (spin-polarised, 5 steps): 50 s (8 atoms, 4×4×4 k-mesh) and 2.3 min (16 atoms, 32 k-points) on 16 vCPUs.", "Our DFT code, r²SCAN single point with band energies, 2 runs (16 atoms, 108 k-points, spin-polarised): 18 s (bands at 15 k-points) and 25 s (bands at 58 k-points) on 16 vCPUs (Intel Xeon).", "Together these used 3.1 vCPU-hours."]}}